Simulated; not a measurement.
{"property": "capture of carriers at a defect's level", "host": "crystalline InGaZnO₄, with Ga and Zn ordered in rows", "formula": "InGaZnO4", "space_group": "P2/m", "defect": "Al on a site of Zn next to a vacancy of In", "symbol": "Al_Zn–v_In", "level": "(+1/0)", "lies_on": "site 2 of In's 2 kinds (6 O at a mean 2.19 Å in the crystal)", "method": "Every value is calculated by DFT, and not measured, in our plane-wave PAW DFT code. Each is under its method's name: the screened hybrid HSE06; DD-r²SCAN, which is r²SCAN with a share of 1/ε∞ = 0.247 of unscreened exact exchange; the middle-range hybrid HISS; or plain r²SCAN, whose gap is too narrow. The cell has 168 sites, on r²SCAN's lattice, with one mean-value k-point and smooth cutoffs centred on 510 eV (HSE06 and HISS) and 540 eV (DD-r²SCAN and r²SCAN). Each charge's start came from a search of many sites, shapes and spins in r²SCAN and HSE06, on an earlier build. HSE06 relaxed those starts. To find two states that a downhill path joins, one charge's structure is then given the other charge and relaxed. Each method relaxed both states at those spins, and followed each along the line through the minima, with closed shells kept unpolarised. Lower electronic states were searched for at both minima's structures, and not at the other points. The points take a looser SCF tolerance than the default, which moved a test's energy by under 0.2 meV. Where the carrier leaves its orbital on the defect, the difference of the two curves is extended as a straight line. Levels have Kumagai and Oba's correction (Phys. Rev. B 89, 195205), and count from that method's own band edges. The ions beyond the cell are added, as a second vibration that a point charge displaces, to the relaxation energies, Huang–Rhys factors, light, barriers and cross-sections. Cross-sections follow Alkauskas, Yan and Van de Walle (Phys. Rev. B 90, 075202), on each method's anharmonic curves. All take HSE06's electron–phonon coupling with the bands within 26 meV of the edge, uncorrected for the cell's charge, and a point charge's Sommerfeld factor at HSE06's harmonic mean mass. That analysis is by our own code. There is no spin–orbit coupling, dispersion term, vibrational entropy or narrowing of the gap by vibrations.", "lab_check": {"result": "This kind missed most of the marks that were set before it was compared with measurements. Only its levels passed. The figures are HSE06's, mostly for Si, Ge and GaN, and no gate oxide or silicon nitride was checked.", "levels": "Passed in HSE06 and DD-r²SCAN, and missed in the other two. 55 of 57 were found, and missed by 0.13 eV on average (10% of the gap), and by up to 0.67. DD-r²SCAN's missed by 0.13, HISS's by 0.18 and r²SCAN's by 0.28. Differences within a host missed by 0.14 eV, which is 90% of their mean size, though those over 0.2 eV had the right sign in 93% of pairs. The only three in oxides (Ga₂O₃ and ZnO) were all about 0.4 eV too shallow (34 to 71% of their depth). HSE06's gaps of GaN and AlN are 8% too narrow, and the other hybrids' 5 to 16% too wide. Oxides' gaps may be further off.", "relaxation_energies": "Missed. 20 were too large by 0.17 eV on average (53% of the measured mean), as an offset and not a factor, and the other hybrids' were larger still. In GaN about 0.07 eV of that comes from how the measured ones are defined. Changes within a host were good to 28%, and those over 0.1 eV had the right sign in 96% of pairs. Ten phonon energies were 37% too low, largely as they leave out the ions beyond the cell.", "light": "Missed. All 16 energies were too low, by 0.45 eV on average (17%; DD-r²SCAN's missed by 12% and HISS's by 11%) and by up to 1.3 in ZnO, though changes over 0.2 eV within a host all had the right sign. Ten widths in GaN were within 11% on average, but their order was unreliable.", "cross_sections": "Missed badly. 30 of 44 got a value. The 16 that release under three times their relaxation energy were off by a median factor of 10, and by up to 10⁵. The other 14 were off by a median factor of about 6,000, and by up to 10¹⁰ or more, nearly all too low, as were all 7 at attractive centres.", "barriers": "Missed. The cross-sections' own had a value for only 11, which missed by 0.02 eV on average, or as much as their size. Of the 16 classical barriers on the curves, 8 were under 0.1 eV, and the rest were 0.12 to 2.3 eV. So a high barrier or a small cross-section here doesn't show that the real capture is slow."}, "known_error": "A random sample, of 69 levels of 25 defects, was repeated in HSE06 in a cell about twice as large, at one k-point. In gaps over 2 eV the levels moved by 0.3% of the gap on average, the relaxation energies by 1.5% of their mean and the barriers by 5% of theirs. In narrower gaps those were 1.3%, 7% and 27%, the last mostly in a few cases. Cross-sections typically moved under twofold, but at worst by over 10⁵ (in Ge). By the later, fuller set of those repeats, about one in nine distances between the minima, and one in seven Huang–Rhys factors, moved by 10% or more. Searching 26 crossings in all coordinates changed their barriers by about 20% of their mean, and lowered 5 by over 0.1 eV. In a small cell, VASP's HSE06 repeated 172 sums of the two relaxation energies to 0.3% of their mean in the wider gaps, and to 0.5% in the narrower. In one more it ended in another electronic state, and was 55% higher. A barrier that rests on an extended curve is rough. Searching 61 defects again, with three times the random moves, found a lower state at 7 of their 183 stable charges (4%).", "definitions": "Q is the mass-weighted distance along the straight line from the higher charge's minimum (x = 0) to the lower's (x = 1). A charge's relaxation energy is its energy at the other's structure above its own minimum. Its phonon energy is from the cell's curvature along Q about that minimum, and its Huang–Rhys factor counts the phonons in its relaxation. A barrier on the curves is the least classical energy at which the two states meet, with the carrier at its band's edge. Tunnelling or a crossing off the line can make a real activation energy far lower, and a repulsive centre's field adds to it. Marcus's is (released − λ)²/4λ, for the mean relaxation energy λ, where the two are within twofold. A capture is inverted if it releases more than the final charge's relaxation energy. Light's energies are vertical ones, between the level and that band's edge. They're given where they lie in the gap and both charges keep the carrier on the defect, and don't show that it glows. A width is at half height, for a Gaussian. It takes one vibration along the line for all those in the cell, and so is narrower than they would give wherever soft and stiff ones both take part. A cross-section is for direct capture by many phonons alone, into one final structure, and is the coefficient over √(3kT/m), with the density-of-states mass. It leaves out capture through excited or hydrogen-like states, other vibrations, Auger capture and light, so a real one can be far larger. The carrier is taken to be in its band, though many oxides trap holes by themselves. A host's atom between the sites, with an empty site beside it, has sometimes just swung aside by about 1 Å, with its bonds whole. A small v is a vacancy.", "notes_with_values_in_HSE06_unless_they_name_another_method": ["Some of these results are doubtful; see the notes after them."], "band_gap_eV": {"HSE06": 3.02, "DD-r²SCAN": 4.08, "HISS": 4.04, "r²SCAN": 1.79}, "level_above_valence_band_eV": {"HSE06": 0.53, "DD-r²SCAN": 1.22, "HISS": 1.13}, "distance_between_the_minima_u½Å": {"HSE06": 3.38, "DD-r²SCAN": 3.5, "HISS": 3.59}, "longest_move_of_an_atom_Å": {"HSE06": 0.22, "DD-r²SCAN": 0.22, "HISS": 0.24}, "part_of_each_relaxation_energy_from_ions_beyond_the_cell_eV": 0.26, "states": [{"charge": 1, "net_spin_μB": 1, "structure_in_HSE06": "One Al lies on a 5-fold site of Zn, with 5 O at 1.78 to 2.25 Å. A 6-fold site of In is empty, 3.57 Å from the Al.", "relaxation_is_a_rough_one_from_an_extended_curve_in": "HSE06", "relaxation_energy_eV": {"HSE06": 1.13, "DD-r²SCAN": 1.33, "HISS": 1.46}, "phonon_energy_meV": {"HSE06": 26, "DD-r²SCAN": 27, "HISS": 27}, "Huang_Rhys_factor": {"HSE06": 37.0, "DD-r²SCAN": 43.0, "HISS": 48.0}}, {"charge": 0, "net_spin_μB": 2, "structure_in_HSE06": "One Al lies on a 5-fold site of Zn, with 5 O at 1.76 to 2.28 Å. A 6-fold site of In is empty, 3.56 Å from the Al.", "relaxation_energy_eV": {"DD-r²SCAN": 1.44, "HISS": 1.54}, "phonon_energy_meV": {"HSE06": 31, "DD-r²SCAN": 31, "HISS": 32}, "Huang_Rhys_factor": {"HSE06": 34.0, "DD-r²SCAN": 42.0, "HISS": 44.0}}], "electron_capture": {"reaction": "Al_Zn–v_In(+1) + e⁻ → Al_Zn–v_In(0)", "centre": "attractive", "energy_released_eV": {"HSE06": 2.49, "DD-r²SCAN": 2.87, "HISS": 2.91}, "barrier_rests_on_an_extended_curve_in": "HSE06, DD-r²SCAN and HISS", "Marcus's_barrier_eV": {"HSE06": 0.37, "DD-r²SCAN": 0.4, "HISS": 0.33}, "emitted_light_eV": {"HSE06": 1.28, "DD-r²SCAN": 1.43, "HISS": 1.37}, "its_width_at_0_K_eV": {"DD-r²SCAN": 0.51, "HISS": 0.53}, "no_cross_section": "No usable electron–phonon coupling was obtained."}, "hole_capture": {"reaction": "Al_Zn–v_In(0) + h⁺ → Al_Zn–v_In(+1)", "centre": "neutral", "energy_released_eV": {"HSE06": 0.53, "DD-r²SCAN": 1.22, "HISS": 1.13}, "barrier_on_the_curves_eV": {"DD-r²SCAN": 0.0, "HISS": 0.02}, "Marcus's_barrier_eV": {"HSE06": 0.09, "DD-r²SCAN": 0.01, "HISS": 0.02}, "absorbed_light_that_frees_the_carrier_eV": {"HSE06": 1.74, "DD-r²SCAN": 2.66, "HISS": 2.68}, "no_cross_section": "No usable electron–phonon coupling was obtained."}, "agreement_between_methods": {"the_level_lies": {"in the gap's lower half": "HSE06, DD-r²SCAN and HISS"}, "the_lower_barrier_on_the_curves_is": {"the hole's": "HSE06, DD-r²SCAN and HISS"}, "the_electron's_capture_is": {"inverted": "HSE06, DD-r²SCAN and HISS"}, "the_hole's_capture_is": {"not inverted": "HSE06, DD-r²SCAN and HISS"}, "range_of_λ_among_the_hybrids_as_percent_of_its_mean": 25}, "atoms_in_HSE06": {"orbital_that_takes_the_carrier": "By Löwdin's projections at x = 0.5 and one k-point, which can make like atoms differ, it has 80% on O9 (mostly p), and 2% on the half of the atoms that is furthest from the defect.", "bonds_and_near_distances_that_change_most_Å_from_+1_to_0": ["Ga1–O13 2.018 → 2.230", "Ga1–O9 2.032 → 1.850", "In2–O9 2.292 → 2.113", "O9–In1 2.291 → 2.113", "In2–O11 2.196 → 2.298", "O12–In1 2.190 → 2.289", "O1–O7 3.606 → 3.667", "O1–O6 4.780 → 4.821", "O1–O8 3.618 → 3.653"], "shortest_distances_between_a_vacancy's_neighbours_Å": ["O–O 3.09 → 3.09 (2.86 in the perfect crystal)", "O–O 3.09 → 3.12 (2.86 in the perfect crystal)", "O–O 3.18 → 3.18 (2.86 in the perfect crystal)", "O–O 3.18 → 3.21 (2.86 in the perfect crystal)", "O–O 3.21 → 3.21 (2.95 in the perfect crystal)", "O–O 3.21 → 3.22 (2.95 in the perfect crystal)"], "columns": "atom | place at x = 0, in Å from the defect's middle | move to x = 1, in Å | moments at x = 0 and 1, in μB | Bader charges likewise", "nearest_atoms": ["Al1 | 0.85 0.49 1.49 | 0.00 0.01 -0.01 | 0.00 0.00 | 2.57 2.57", "O1 | 0.96 0.56 -0.28 | 0.03 0.02 0.01 | 0.00 0.00 | -1.44 -1.45", "O2 | 2.41 -0.38 1.81 | 0.00 0.01 0.01 | 0.00 0.00 | -1.48 -1.48", "O3 | 0.89 2.28 1.81 | -0.01 0.00 0.04 | 0.00 0.00 | -1.48 -1.48", "O4 | -0.73 -0.43 1.75 | 0.00 0.01 0.00 | 0.00 0.00 | -1.47 -1.47", "O5 | 0.91 0.52 3.74 | 0.00 0.00 0.02 | 0.00 0.00 | -1.38 -1.38", "O6 | -2.65 -1.53 -2.62 | 0.00 0.00 0.00 | 0.87 0.87 | -0.73 -0.73", "O7 | -2.64 0.51 -0.29 | -0.03 0.02 0.01 | 0.00 0.01 | -1.30 -1.31", "O8 | -0.88 -2.56 -0.31 | 0.00 0.00 0.00 | 0.01 0.01 | -1.30 -1.30", "O9 | -0.82 1.60 -2.70 | 0.00 0.03 0.03 | -0.88 0.01 | -0.74 -1.32", "O10 | 0.98 -1.50 -2.70 | -0.01 0.00 -0.01 | 0.88 0.88 | -0.74 -0.74", "In1 | -2.53 2.32 -1.36 | 0.09 -0.05 -0.12 | -0.01 0.00 | 1.99 1.99", "In2 | 0.86 2.36 -1.34 | -0.09 -0.05 -0.12 | -0.01 0.00 | 1.99 1.99", "Ga1 | -0.83 1.43 -4.72 | 0.01 0.03 0.21 | -0.01 0.00 | 2.00 1.99", "O11 | 2.53 3.37 -0.33 | -0.03 -0.02 -0.02 | 0.00 0.00 | -1.33 -1.33", "O12 | -4.18 3.33 -0.34 | 0.03 -0.02 -0.03 | 0.00 0.00 | -1.33 -1.33", "O13 | -0.82 1.41 -6.74 | 0.00 0.02 0.00 | 0.00 0.00 | -1.34 -1.33"]}, "curves_in_HSE06": {"columns": "x | Q in u½Å | the cell's energy in eV above its own minimum, of Al_Zn–v_In(+1) | of Al_Zn–v_In(0). Brackets mark a point that the curve leaves out, as one charge's electrons are changing their state there or before it, and a dash one that wasn't obtained.", "points": ["-1.61 | -5.45 | 2.630 | (4.008)", "-1.20 | -4.07 | 1.415 | (2.713)", "-0.80 | -2.69 | 0.605 | (1.819)", "-0.39 | -1.30 | 0.141 | (1.263)", "0.00 | 0.00 | 0.000 | (0.945)", "0.25 | 0.84 | 0.059 | 0.619", "0.50 | 1.69 | 0.234 | 0.293", "0.75 | 2.53 | 0.504 | 0.077", "1.00 | 3.38 | (0.636) | 0.000", "1.34 | 4.53 | (0.795) | 0.160", "1.65 | 5.58 | (1.243) | 0.623", "1.96 | 6.61 | (2.025) | 1.425", "2.26 | 7.63 | (3.205) | 2.630"]}, "host_crystal": {"primitive_cell_Å": ["6.6346 0.0248 0.0275", "-1.6479 2.8543 0.0000", "1.6985 0.9806 8.6074"], "supercell_matrix": [[-2, -3, 1], [0, 3, -1], [-1, -3, -1]], "nearest_image_Å": 13.2, "means_over_directions_in_r²SCAN": {"optical_permittivity": 4.05, "static_permittivity": 11.9, "mean_longitudinal_optical_phonon_meV": 70}, "masses_of_one_band_and_valley_in_HSE06": {"electron": {"density_of_states": 0.25, "harmonic_mean": 0.25}, "hole": {"density_of_states": 2.1, "harmonic_mean": 1.7}}}, "notes_on_the_results": {"notes_with_values_in_HSE06_unless_they_name_another_method": ["This Al_Zn–v_In(+1) lies 0.97 eV above the lowest that was found at that charge, which lies on site 1 of In's 2 kinds (6 O at a mean 2.19 Å in the crystal). The level between the two charges' lowest states, which needs a change of site, is at 1.50 eV from the valence band's edge.", "The search for starts, in HSE06 or r²SCAN, met a state well under its own lowest Al_Zn–v_In(+1), at this charge or another, in which the host had rearranged further or another defect had formed. That state wasn't taken as a start.", "Al_Zn–v_In(+1) has opposed moments, and may be a broken-symmetry stand-in for its true spin state.", "Al_Zn–v_In(0) is never the lowest charge (a negative U), by at least 0.37 eV: +1 and -1 are equal at 1.13 eV from the valence band's edge, though their lowest states and its own aren't all on one kind of site.", "The search for starts, in HSE06 or r²SCAN, met a state well under its own lowest Al_Zn–v_In(0), at this charge or another, in which the host had rearranged further or another defect had formed. That state wasn't taken as a start.", "In the search for starts Al_Zn–v_In(0) had another spin within 0.1 eV, so its spin is undecided.", "In HSE06, DD-r²SCAN and HISS Al_Zn–v_In(0) changes its electronic state on the way to the conduction band, probably as its remaining hole hops to the carrier's atom. Its curve is extended from before that change.", "In HSE06 the curves leave out one or more points at or between the minima, from where the energy or slope breaks from their trend, so barriers beyond that are less sure.", "In r²SCAN a carrier spread over the cell on relaxing, so there are no values."]}, "run_times": ["HSE06 relaxation and search for lower electronic states in our DFT code, 4 runs (167 atoms): 32 to 81 s each on one H100.", "HSE06 in our DFT code: both charges' relaxations, the points of both curves, and the searches for lower electronic states (167 atoms): 394 s on one H100.", "HSE06 relaxation of the perfect supercell, and band edges in the primitive cell, in our DFT code (168 atoms): 20 s on one H200.", "HSE06 electron–phonon couplings with the band edges in our DFT code (167 atoms): 136 s on one H100.", "DD-r²SCAN in our DFT code: both charges' relaxations, the points of both curves, and the searches for lower electronic states (167 atoms): 498 s on one H100.", "DD-r²SCAN relaxation of the perfect supercell, and band edges in the primitive cell, in our DFT code (168 atoms): 27 s on one H200.", "HISS in our DFT code: both charges' relaxations, the points of both curves, and the searches for lower electronic states (167 atoms): 498 s on one H100.", "HISS relaxation of the perfect supercell, and band edges in the primitive cell, in our DFT code (168 atoms): 41 s on one H200.", "r²SCAN in our DFT code: both charges' relaxations, the points of both curves, and the searches for lower electronic states (167 atoms): 1,672 s on 32 vCPUs (Intel Xeon 6975P-C).", "r²SCAN relaxation of the perfect supercell, and band edges in the primitive cell, in our DFT code (168 atoms): 18 s on 32 vCPUs (AMD EPYC)."]}